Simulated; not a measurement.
{"formula": "CsCaI3", "space_group": "Pnma", "property": "spin–orbit splittings at the band edges", "method": {"name": "r²SCAN with spin–orbit coupling", "program": "dft", "known_error": "In our tests on 11 semiconductors with no atom heavier than tellurium, r²SCAN's split-off energies were typically 5% under the measured ones (in Carrier and Wei, arXiv:cond-mat/0403409), while its gaps are usually too narrow, and its spin splittings have had only one test against measurement (Sakano et al., arXiv:1205.3005)."}, "notes": ["The bands, and so the gap, were made self-consistent with spin–orbit coupling, with no atom moved.", "The crystal has an inversion, which with time reversal keeps every level twofold, so no band's spins are split.", "The remaining notes are on the crystal's structure and ground state.", "The gap of a halide in r²SCAN+rVV10 is typically 25 to 35% too narrow, by our tests.", "With spin–orbit coupling a gap in r²SCAN+rVV10 is usually too narrow, so it needn't be nearer the real one than the gap without."], "caution": "The crystal's structure or ground state is in some doubt; see the notes after the results.", "values": {"r²SCAN_gap_without_the_coupling_eV": 4.44, "r²SCAN_gap_with_the_coupling_eV": 4.17, "valence_top_at": "Γ", "conduction_bottom_at": "Γ", "valence_spin_splitting_meV": 0, "valence_spin_splitting_coefficient_α_eV_Å": 0, "conduction_spin_splitting_meV": 0, "conduction_spin_splitting_coefficient_α_eV_Å": 0}, "structure": {"cell": {"a": 8.679, "b": 12.232, "c": 8.396}, "sites": [["Cs", "4c", 0.0621, 0.25, 0.4795], ["Ca", "4a", 0, 0, 0], ["I", "4c", 0.5009, 0.25, 0.5619], ["I", "8d", 0.2012, 0.5307, 0.6986]], "relaxed_in": "r²SCAN+rVV10", "starting_structure": "a calculated one from the Materials Cloud three-dimensional crystals database, as copied in the data set Massive Atomic Diversity"}, "ground_state": {"method": "r²SCAN+rVV10", "program": "dft", "energy_above_hull_meV_per_atom": 15, "magnetic_order": "none"}, "notes_on_the_results": {"notes": ["Without the coupling, neither edge is a threefold level that lies clear of the other bands, so no split-off energy is given.", "The remaining notes are on the crystal's structure and ground state.", "The crystal lies 15 meV per atom above another structure of this formula, one from the Materials Project in space group Pnma too but with its atoms arranged differently.", "The ground state's band edges weren't searched for again with spin–orbit coupling, so its gap with that may be too wide."]}, "run_times": {"this_property": ["r²SCAN single point (20 atoms, 18 k-points): 24 s on 4 vCPUs (AMD EPYC).", "r²SCAN single point (20 atoms, 54 k-points): 12 s on 16 vCPUs (AMD EPYC).", "r²SCAN single point with band energies, 2 runs (20 atoms, 18 k-points): 36 s (bands at 47 k-points) and 38 s (bands at 20 k-points) on 16 vCPUs.", "r²SCAN+SOC single point with band energies (20 atoms, 18 k-points, with a search for the band edges over many further k-points): 45 s on 16 vCPUs (AMD EPYC).", "Together these used 37 vCPU-minutes."]}}